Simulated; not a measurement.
{"formula": "ZrMn6Ga6", "space_group": "Imm2", "property": "plasma frequency and Fermi velocity", "method": {"name": "r²SCAN", "program": "The DFT code and BoltzTraP2 26.3.1", "known_error": "In our tests on 28 metals, its plasma frequencies missed the measured ones by 13% in the median and were mostly too high, most of all in the magnets Fe and FeSn, at 1.7 and 2.6 times the measured."}, "notes": ["BoltzTraP2 interpolated the bands from 1664 irreducible k-points. The sums over the Fermi surface are at 300 K, without spin–orbit coupling. The plasma frequency is Drude's, unscreened. All electrons are taken to have one mean free path λ, which isn't calculated. Correlations that make electrons heavier are left out.", "These are the figures of the magnetic order that is given, and can change much with that order.", "The remaining notes are on the crystal's structure and ground state.", "r²SCAN can give a metal moments that are too large, or that the real one lacks, and can choose the wrong order.", "r²SCAN's large moments on Mn made several metals' volumes over 5% too large in our tests."], "structure": {"cell": {"a": 8.488, "b": 8.919, "c": 5.186}, "sites": [["Zr", "2a", 0, 0, 0], ["Mn", "4c", 0.2468, 0, 0.4933], ["Mn", "8e", 0.2453, 0.2535, 0.228], ["Ga", "4c", 0.3412, 0, 0.0095], ["Ga", "4d", 0, 0.1648, 0.4872], ["Ga", "4d", 0, 0.3437, 0.9578]], "relaxed_in": "r²SCAN", "starting_structure": "a calculated one from the Open Quantum Materials Database"}, "values": {"plasma_frequency_eV": 1.58, "rms_fermi_velocity_1e5_m_per_s": 2.01, "resistivity_times_mean_free_path_1e-16_ohm_m2": 42.9, "lowest_plasma_frequency_eV": 1.28, "highest_plasma_frequency_eV": 1.82, "resistivity_times_mean_free_path_along_best_axis_1e-16_ohm_m2": 34.7, "resistivity_times_mean_free_path_along_worst_axis_1e-16_ohm_m2": 62.6}, "ground_state": {"method": "r²SCAN", "program": "dft", "energy_above_hull_meV_per_atom": 43, "magnetic_order": "antiferromagnetic"}, "notes_on_the_results": {"notes": ["The plasma frequency is 1.82 eV along a, 1.59 along b and 1.28 along c, with a root mean square of 1.58. On their own k-mesh, these sums have 0.36 states per eV and atom at the Fermi level.", "The resistivity times λ is 34.7 × 10⁻¹⁶ Ω m² along a, 39.8 along b and 62.6 along c, with a harmonic mean of 42.9.", "The remaining notes are on the crystal's structure and ground state.", "The crystal's relaxation began in space group Immm with 13 atoms in the primitive cell, and didn't keep that symmetry."]}, "run_times": {"this_property": ["r²SCAN single point with band energies, 14 runs (26 atoms, 224 k-points, spin-polarised): from 86 s (bands at 48 k-points) to 6.3 min (bands at 315 k-points) on 16 vCPUs, summing to 65 min.", "BoltzTraP2, band interpolation and Boltzmann transport, 5 runs (26 atoms, 18 bands): from 4 s (48 irreducible k-points) to 17 s (1,664 irreducible k-points) on 4 vCPUs (AMD EPYC), summing to 41 s.", "Together these used 17 vCPU-hours."]}}